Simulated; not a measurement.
{"material": "amorphous SiO₂/largely crystalline HfO₂ with an oxide layer of 75% Sr and 25% Mg", "family": "dipole layers between amorphous silica and largely crystalline hafnia", "design": {"dopant": "Mg", "codopant": "Sr", "share": 75}, "added_cations_1e14_per_cm2": {"Mg": 1.81, "Sr": 5.44}, "method": "Learned potentials made this structure. NEP89 quenched the two films, and PET-MAD relaxed them, and then, with every mass set to 25 u, melted the middle of the stack at 5000 K, held it at 3200 K for 4.5 ps, cooled it to 1400 K in 9 ps and then to 100 K, and relaxed it. r²SCAN at 500 eV (PAW, Γ point, dipole correction) then relaxed it for up to 12 steps, towards 0.12 eV/Å. Atoms tagged 0 stayed where the potentials put them, and those tagged 2 moved as one body. The undoped stacks' and crystalline oxides' values were calculated beforehand in the DFT code, with the same PAW files. A threshold shift is the vacuum step of a blank, which is the same stack with a layer of HfO₂, less this stack's.", "check_against_measurements": "This method missed its check: for six elements, differences between mean shifts were 0.32 V off, where 0.25 was allowed and predicting no change gives 0.44. That supports a large change's direction, and not its size. The other quantities are unchecked. Measured with Sr alone, in other stacks: the most negative of five caps of unknown dose (Kirsch et al., Applied Physics Letters, 2008), whose shifts were 0.25 to 0.6 V in size (Sivasubramani et al., VLSI Symposium 2007).", "limits": "There is no silicon channel, gate metal or fixed charge, and the layer was put at the interface by hand. The potentials have no explicit long-range electrostatics. PET-MAD's energies favour large dipoles more than r²SCAN's do, so it probably exaggerates differences between layers. The slab's free faces can set its gap. The melt's height is fixed by an assumed volume for each oxide, which the added thickness mostly repeats.", "note": "This is one small glass. Its step scatters from glass to glass by 0.6 to 1.2 V, depending on the layer, so only the mean of many is a prediction. A state's shares are as the DFT code divides it among the atoms, and another division would give other shares.", "zero_of_the_shifts": "The blank only adds HfO₂ to HfO₂, which should shift nothing, yet its vacuum step lies 0.26 ± 0.05 V from that of the stack with no layer, for an unknown cause. So the zero of these shifts is unsure by about that much, and those from the blank were mostly more negative than the measured ones.", "threshold_shift_of_all_cells_V": {"mean": -1.016, "standard_error": 0.078, "cells": 127, "mean_from_the_stack_with_no_layer": -0.744}, "r2SCAN": {"vacuum_step_hafnia_less_silica_eV": -1.074, "slab_gap_eV": 4.145, "highest_filled_state_shares": {"Si": 0.0, "O": 0.94, "Hf": 0.03, "Mg": 0.01, "Sr": 0.01}, "lowest_empty_state_shares": {"Si": 0.01, "O": 0.45, "Hf": 0.46, "Mg": 0.0, "Sr": 0.07}, "threshold_shift_V": -1.018, "largest_force_left_eV_per_angstrom": 0.099, "dopants": {"Mg": {"effective_coordination_number": 3.54, "oxygen_bond_angstrom": 1.937, "share_of_its_oxygens_on_Si": 0.57, "share_of_its_oxygens_on_Hf": 0.43}, "Sr": {"effective_coordination_number": 5.18, "oxygen_bond_angstrom": 2.531, "share_of_its_oxygens_on_Si": 0.46, "share_of_its_oxygens_on_Hf": 0.67}}, "Si_O_Si_bridges": 43, "oxygens_on_one_Si": 10, "O_O_bonds": 0}, "structure_from_the_learned_potentials": {"cell_angstrom": [10.5, 10.5, 29.0], "elements": "Si O Si Si Si O O O O Si O O Si O O O O O Si O O Si O O Si Si O Si O Si O O O O Si O O Si O Si O O O Si Si O Si Si Si O Si O O O Si O O O O O O O O Si O O O O O Si O O O Hf Hf Hf Hf Hf Hf O Hf O Hf O O O O O Hf Hf O O O O Hf O O O Hf O O O O O Hf O O O O Hf Hf Hf Hf O O O O O O O O Hf O Hf O O O Hf O O O O Hf O O O O Hf O Hf O O Hf O Mg O Sr Mg Sr Sr Sr O Sr O O O O Sr O O", "tags": "1111011000111011111000110010011000100100011110010011110001100100001101111212212111112121222112222111121212112122121122111121122111221122222212221111111111111111", "positions_angstrom": [[8.477, 8.785, 12.093], [9.249, 10.229, 12.156], [5.731, 9.022, 11.068], [2.651, 7.873, 9.382], [8.864, 7.868, 6.402], [10.088, 2.065, 11.88], [2.223, 7.474, 10.916], [5.533, 2.681, 6.739], [7.373, 4.471, 6.099], [2.384, 2.802, 8.954], [0.623, 9.156, 14.644], [9.278, 4.042, 10.393], [5.398, 5.226, 11.801], [10.433, 10.126, 8.63], [3.208, 9.405, 9.364], [8.758, 1.157, 9.837], [7.829, 5.939, 9.616], [3.25, 1.626, 9.726], [7.78, 7.543, 9.441], [9.747, 3.645, 5.45], [7.304, 3.575, 8.543], [9.928, 2.061, 5.83], [5.611, 3.638, 12.055], [8.779, 8.14, 10.594], [4.35, 5.27, 8.859], [6.373, 3.944, 7.249], [3.484, 3.648, 14.379], [0.784, 9.171, 7.618], [3.167, 4.187, 8.74], [3.286, 7.3, 12.149], [0.784, 4.355, 12.094], [6.188, 0.344, 5.72], [8.029, 0.079, 7.566], [1.421, 7.861, 8.303], [0.13, 3.366, 11.048], [2.064, 2.247, 7.491], [4.922, 0.519, 8.073], [6.707, 2.726, 12.82], [10.311, 8.581, 6.481], [8.949, 4.845, 6.232], [3.718, 6.763, 8.938], [2.665, 7.76, 13.568], [6.551, 6.085, 12.476], [8.486, 4.568, 9.081], [4.102, 0.272, 9.434], [1.906, 10.106, 6.934], [2.13, 1.106, 6.358], [8.835, 1.122, 11.44], [5.07, 1.144, 6.573], [5.334, 5.141, 7.59], [4.879, 3.068, 14.922], [7.367, 1.561, 11.907], [5.189, 10.473, 10.593], [6.322, 8.182, 9.788], [7.746, 10.481, 5.96], [3.649, 1.097, 5.774], [9.071, 6.394, 5.726], [5.237, 5.189, 10.183], [5.775, 2.047, 13.981], [9.815, 1.931, 7.459], [0.899, 1.515, 5.359], [4.634, 2.114, 16.211], [9.45, 4.824, 7.789], [9.256, 0.728, 8.398], [8.181, 7.773, 7.886], [7.981, 8.925, 5.52], [3.892, 5.789, 12.335], [4.523, 8.277, 11.821], [8.751, 1.072, 5.243], [1.372, 7.758, 14.653], [6.894, 9.203, 12.158], [1.043, 2.971, 9.797], [3.759, 6.421, 18.181], [7.045, 9.095, 23.328], [5.555, 7.45, 18.27], [8.795, 6.511, 22.229], [5.293, 1.259, 22.227], [3.383, 5.035, 19.64], [5.293, 6.509, 22.23], [5.368, 5.973, 20.071], [7.196, 4.909, 19.644], [8.774, 1.027, 20.033], [8.711, 2.266, 18.181], [3.737, 0.734, 17.989], [1.792, 10.39, 23.698], [8.852, 3.718, 19.869], [0.048, 5.102, 21.75], [2.2, 7.744, 16.089], [0.044, 9.098, 23.329], [1.793, 6.509, 22.234], [0.04, 10.352, 21.745], [5.784, 4.379, 15.337], [1.72, 3.803, 19.797], [3.542, 10.347, 21.743], [0.044, 3.846, 23.331], [7.045, 2.372, 21.939], [1.791, 2.696, 23.754], [6.852, 3.451, 18.325], [8.87, 7.629, 18.616], [8.804, 9.024, 20.046], [8.817, 6.265, 20.13], [8.795, 7.947, 23.756], [10.319, 0.938, 17.887], [5.293, 10.388, 23.7], [7.077, 10.12, 19.601], [0.045, 7.628, 21.939], [0.669, 3.274, 15.134], [5.222, 7.799, 16.327], [8.792, 10.388, 23.704], [3.606, 10.196, 19.649], [8.795, 1.26, 22.228], [3.544, 9.096, 23.327], [10.453, 10.323, 19.547], [1.794, 7.949, 23.757], [5.327, 8.943, 19.644], [2.86, 8.826, 18.483], [7.046, 10.346, 21.743], [3.543, 7.622, 21.942], [10.235, 3.664, 17.822], [1.691, 6.381, 19.986], [4.15, 3.515, 18.718], [5.348, 2.049, 18.111], [0.043, 2.38, 21.936], [0.043, 4.863, 16.164], [8.48, 2.301, 16.214], [7.045, 7.622, 21.94], [8.791, 5.138, 23.7], [1.721, 7.218, 18.021], [1.776, 0.658, 20.047], [0.179, 8.661, 18.372], [5.294, 2.696, 23.753], [3.54, 5.095, 21.747], [0.041, 4.813, 19.562], [5.328, 1.037, 20.065], [7.041, 5.096, 21.745], [3.543, 2.373, 21.94], [5.292, 5.137, 23.703], [3.542, 3.844, 23.33], [8.795, 2.697, 23.756], [1.791, 1.261, 22.225], [8.763, 5.405, 15.416], [5.294, 7.947, 23.754], [7.044, 3.844, 23.328], [1.794, 5.139, 23.71], [7.664, 3.791, 15.36], [7.036, 0.876, 18.049], [9.146, 5.535, 12.765], [1.762, 4.095, 13.723], [1.944, 2.507, 17.76], [10.032, 0.957, 14.994], [6.988, 6.987, 14.748], [8.803, 7.835, 13.302], [3.694, 9.678, 16.128], [1.858, 5.197, 17.162], [0.86, 6.17, 14.544], [7.205, 6.243, 18.126], [10.251, 6.241, 17.928], [3.74, 5.788, 15.744], [7.299, 8.736, 18.017], [7.935, 3.529, 13.443]]}, "structure_after_r2SCAN": {"cell_angstrom": [10.5, 10.5, 29.0], "elements": "Si O Si Si Si O O O O Si O O Si O O O O O Si O O Si O O Si Si O Si O Si O O O O Si O O Si O Si O O O Si Si O Si Si Si O Si O O O Si O O O O O O O O Si O O O O O Si O O O Hf Hf Hf Hf Hf Hf O Hf O Hf O O O O O Hf Hf O O O O Hf O O O Hf O O O O O Hf O O O O Hf Hf Hf Hf O O O O O O O O Hf O Hf O O O Hf O O O O Hf O O O O Hf O Hf O O Hf O Mg O Sr Mg Sr Sr Sr O Sr O O O O Sr O O", "tags": "1111011000111011111000110010011000100100011110010011110001100100001101111212212111112121222112222111121212112122121122111121122111221122222212221111111111111111", "positions_angstrom": [[8.457, 8.797, 12.082], [9.223, 10.243, 12.144], [5.709, 9.013, 11.058], [2.651, 7.874, 9.377], [8.864, 7.868, 6.402], [10.062, 2.086, 11.862], [2.205, 7.47, 10.903], [5.533, 2.681, 6.739], [7.373, 4.471, 6.099], [2.384, 2.802, 8.954], [0.587, 9.159, 14.611], [9.275, 4.062, 10.38], [5.369, 5.221, 11.81], [10.433, 10.126, 8.63], [3.199, 9.408, 9.353], [8.739, 1.159, 9.829], [7.814, 5.948, 9.612], [3.245, 1.626, 9.724], [7.761, 7.551, 9.434], [9.747, 3.645, 5.45], [7.304, 3.575, 8.543], [9.928, 2.061, 5.83], [5.58, 3.632, 12.058], [8.753, 8.168, 10.577], [4.35, 5.27, 8.859], [6.373, 3.944, 7.249], [3.443, 3.602, 14.379], [0.784, 9.171, 7.618], [3.167, 4.187, 8.74], [3.261, 7.291, 12.14], [0.778, 4.368, 12.075], [6.188, 0.344, 5.72], [8.029, 0.079, 7.566], [1.421, 7.861, 8.303], [0.121, 3.378, 11.032], [2.064, 2.247, 7.491], [4.922, 0.519, 8.073], [6.674, 2.726, 12.832], [10.311, 8.581, 6.481], [8.949, 4.845, 6.232], [3.718, 6.763, 8.938], [2.632, 7.749, 13.554], [6.518, 6.082, 12.492], [8.477, 4.582, 9.076], [4.096, 0.271, 9.432], [1.906, 10.106, 6.934], [2.13, 1.106, 6.358], [8.812, 1.139, 11.435], [5.07, 1.144, 6.573], [5.334, 5.141, 7.59], [4.84, 3.043, 14.939], [7.344, 1.585, 11.894], [5.168, 10.469, 10.599], [6.298, 8.183, 9.771], [7.746, 10.481, 5.96], [3.649, 1.097, 5.774], [9.071, 6.394, 5.726], [5.227, 5.184, 10.189], [5.742, 2.038, 13.983], [9.815, 1.931, 7.459], [0.899, 1.515, 5.359], [4.602, 2.089, 16.226], [9.45, 4.824, 7.789], [9.256, 0.728, 8.398], [8.181, 7.773, 7.886], [7.981, 8.925, 5.52], [3.861, 5.781, 12.329], [4.502, 8.263, 11.805], [8.751, 1.072, 5.243], [1.334, 7.76, 14.64], [6.872, 9.206, 12.146], [1.037, 2.966, 9.789], [3.742, 6.349, 18.165], [7.025, 9.002, 23.335], [5.525, 7.401, 18.274], [8.775, 6.418, 22.236], [5.272, 1.167, 22.234], [3.371, 4.982, 19.644], [5.273, 6.416, 22.237], [5.348, 5.924, 20.075], [7.176, 4.871, 19.648], [8.75, 0.976, 20.04], [8.685, 2.24, 18.202], [3.717, 0.677, 17.992], [1.772, 10.297, 23.704], [8.832, 3.673, 19.868], [0.028, 5.01, 21.757], [2.153, 7.748, 16.078], [0.024, 9.005, 23.336], [1.773, 6.417, 22.24], [0.02, 10.259, 21.752], [5.736, 4.357, 15.348], [1.697, 3.763, 19.772], [3.522, 10.254, 21.75], [0.024, 3.753, 23.338], [7.025, 2.28, 21.946], [1.771, 2.603, 23.761], [6.817, 3.408, 18.35], [8.854, 7.591, 18.622], [8.777, 8.976, 20.048], [8.803, 6.215, 20.128], [8.775, 7.854, 23.763], [10.294, 0.906, 17.894], [5.273, 10.295, 23.706], [7.057, 10.068, 19.598], [0.025, 7.535, 21.946], [0.61, 3.257, 15.112], [5.189, 7.774, 16.333], [8.772, 10.296, 23.71], [3.59, 10.136, 19.652], [8.775, 1.167, 22.235], [3.524, 9.003, 23.334], [10.429, 10.282, 19.55], [1.773, 7.857, 23.764], [5.315, 8.888, 19.646], [2.875, 8.754, 18.482], [7.026, 10.253, 21.75], [3.523, 7.529, 21.948], [10.218, 3.64, 17.815], [1.676, 6.323, 19.978], [4.127, 3.451, 18.742], [5.329, 2.0, 18.124], [0.023, 2.287, 21.943], [0.008, 4.842, 16.16], [8.442, 2.305, 16.236], [7.025, 7.53, 21.947], [8.771, 5.045, 23.707], [1.71, 7.168, 18.014], [1.758, 0.584, 20.052], [0.182, 8.612, 18.414], [5.274, 2.603, 23.76], [3.52, 5.002, 21.754], [0.018, 4.772, 19.563], [5.307, 0.974, 20.063], [7.021, 5.004, 21.752], [3.523, 2.28, 21.946], [5.272, 5.044, 23.71], [3.522, 3.751, 23.337], [8.775, 2.604, 23.763], [1.771, 1.169, 22.232], [8.725, 5.411, 15.411], [5.274, 7.854, 23.76], [7.024, 3.751, 23.335], [1.773, 5.046, 23.717], [7.622, 3.797, 15.385], [7.026, 0.837, 18.054], [9.118, 5.524, 12.783], [1.722, 4.058, 13.718], [1.932, 2.474, 17.747], [9.989, 0.974, 15.029], [6.984, 7.012, 14.783], [8.778, 7.838, 13.284], [3.662, 9.66, 16.13], [1.838, 5.178, 17.1], [0.815, 6.179, 14.533], [7.181, 6.201, 18.131], [10.233, 6.207, 17.917], [3.709, 5.797, 15.696], [7.281, 8.692, 18.011], [7.897, 3.531, 13.463]]}, "run_times": ["melt and quench of 2 cells with the learned potential PET-MAD, 64 runs (160 atoms): 2,063 to 6,401 s each on 4 vCPUs (AMD EPYC, Intel Xeon).", "r²SCAN relaxation, 127 runs (160 atoms): 87 to 799 s each on 16 vCPUs (AMD EPYC, Intel Xeon).", "HSE06 single point, 4 runs (160 atoms): 402 to 529 s each on 16 vCPUs (AMD EPYC)."]}